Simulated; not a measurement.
{"formula": "Ca2PdAu", "space_group": "Fm-3m", "property": "optical response and colour of a metal", "method": {"name": "r²SCAN", "program": "dft", "known_error": "In our tests on 21 metals, its reflectance near 633 nm missed the measured one by 4 percentage points in the median, but by 19 to 28 in copper, TiN and AuAl₂, and in an earlier test by 38 in VN."}, "notes": ["The spectrum is that of independent particles, without local fields or spin–orbit coupling. The free electrons' damping isn't calculated, but taken as 0.1 eV. The transitions between bands are smeared by 0.1 eV, and their lifetimes, which would smooth peaks and dips, are left out.", "A reflectance is a flat surface's at normal incidence, and the colour is that of its mirror reflection in daylight. They and ε are means over polarisations. The film is free-standing and has that mean ε, and the sunlight is AM1.5G. The sphere is far smaller than the wavelength, and a value for a range is a mean over photon energy.", "r²SCAN puts the filled d bands of Au too high, so any transitions from them begin too low, in a true metal by some tenths of an eV.", "The lowest plasmon is taken as the first energy at which ε₁ rises through zero with an ε₂ under 2, or under 5 if that zero is sharp. The strongest peak of energy loss can lie far higher."], "caution": "The crystal's structure or ground state is in some doubt; see the notes after the results.", "structure": {"cell": {"a": 7.121}, "sites": [["Ca", "8c", 0.25, 0.25, 0.25], ["Pd", "4a", 0, 0, 0], ["Au", "4b", 0.5, 0.5, 0.5]], "relaxed_in": "r²SCAN", "starting_structure": "a calculated one from the Open Quantum Materials Database"}, "values": {"unscreened_plasma_energy_of_free_electrons_eV": 5.67, "lowest_plasmon_eV": 7.73, "interband_onset_eV": null, "reflectance_percent": {"450 nm": 52, "550 nm": 68, "633 nm": 74, "650 nm": 74}, "permittivity_at_633_nm": {"ε1": -13, "ε2": 10}, "interband_ε2": {"0.5 eV": 11, "0.75 eV": 9.1, "1 eV": 12, "1.25 eV": 18, "1.5 eV": 31, "2 eV": 9.0, "3 eV": 5.5, "5 eV": 5.9}, "plasmonic_quality_−ε1/ε2_at_633_nm": 1.3, "colour_CIELAB": {"L*": 85, "a*": 3, "b*": 14, "C*": 14}, "sunlight_absorbed_by_an_opaque_piece_percent": 33, "daylight_through_a_10_nm_film_percent": 45, "absorption_of_a_small_sphere_in_water_um2_per_um3": {"400 to 700 nm": 33, "700 to 1350 nm": 5.7}, "mean_interband_ε2_from_800_to_2500_nm": 16}, "ground_state": {"method": "r²SCAN", "program": "dft", "energy_above_hull_meV_per_atom": 37, "magnetic_order": "none"}, "notes_on_the_results": {"notes": ["The mean ε₁ first rises through zero at 1.28 eV, but with an ε₂ of 21 that is too damped to count as a plasmon. The lowest zero that is sharp, or has little loss, is the plasmon at 7.73 eV.", "Up to 8 eV, the mean ε₂ of the transitions between bands has local peaks of 32 at 1.5 eV, 6.2 at 5.1 eV and 5.7 at 6.4 eV. It is already over 1 at 0.3 eV, the lowest energy that is looked at, so no onset is given. A clear window, in which it stays under 1 just above the plasmon, is looked for only where the plasmon lies under 5 eV.", "Between 0.5 and 5 eV, a small sphere of it in water absorbs with its most prominent peak at 3.65 eV, where its cross-section for each volume is 101 μm² per μm³ and ε is −2.0 + 3.2i. The sphere's plasmon needs ε₁ near −3.5 and a small ε₂.", "The remaining notes are on the crystal's structure and ground state.", "The crystal lies 37 meV per atom above another structure of this formula, one from Alexandria in space group P2_1/m."]}, "run_times": {"this_property": ["r²SCAN single point with independent-particle optics (4 atoms, 9×9×9 k-mesh, 72 bands, k·p interpolation between the k-points): 26 s on 4 vCPUs (AMD EPYC)."]}}